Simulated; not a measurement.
{"formula": "YScGe", "space_group": "I4/mmm", "property": "magnetic moments under pressure", "method": {"name": "r²SCAN, from cells of slightly less and more volume with the shape and atoms relaxed, at 0 K", "program": "dft", "known_error": "In our tests of r²SCAN on three strongly magnetic metals, the net moment's fall with pressure was within 12% of the measured one in two of them, but three times too small in YFe₂, and in 29 crystals whose d ln m/d ln V was 1 or more, another meta-GGA found no magnetic order in half, and typically differed by a factor of two in the rest."}, "notes": ["The remaining notes are on the crystal's structure and ground state.", "r²SCAN can give a metal moments that are too large, or that the real one lacks, and can choose the wrong order."], "structure": {"cell": {"a": 4.239, "c": 15.534}, "sites": [["Y", "4e", 0, 0, 0.1775], ["Sc", "4c", 0, 0.5, 0], ["Ge", "4e", 0, 0, 0.3728]], "relaxed_in": "r²SCAN", "starting_structure": "a calculated one from the Open Quantum Materials Database"}, "values": {"log_moment_slope_with_log_volume": 0.3, "hydrostatic_bulk_modulus_GPa": 75.9}, "ground_state": {"method": "r²SCAN", "program": "dft", "energy_above_hull_meV_per_atom": 0, "magnetic_order": "ferromagnetic"}, "notes_on_the_results": {"notes": ["With 2% less and more volume (steps of 0.02 in ln V), and the shape and atoms relaxed, in the same magnetic order, the pressure changes by +1.57 and −1.46 GPa, which is a bulk modulus of 75.9 GPa. Each 1% of volume changes a by 0.37% and c by 0.27%.", "The integral of the spin density's size, which is 0.34 μB per atom, changes by −0.51% when squeezed and by +0.70% when stretched, so d ln m/d ln V is 0.30. The net moment changes by 0.000 and +0.003 μB per formula unit."]}, "run_times": {"this_property": ["r²SCAN relaxation in a fixed cell, 5 runs (6 atoms, 800 k-points, spin-polarised): from 15 s (2 steps) to 27 s (4 steps) on 16 vCPUs, summing to 95 s."]}}